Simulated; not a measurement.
{"formula": "GaAl7N8", "space_group": "Cm", "property": "dielectric response", "method": {"name": "r²SCAN perturbation theory, at 0 K", "program": "dft", "known_error": "In our tests against measurements, in r²SCAN, electronic permittivities of main-group and closed-shell compounds were typically 4% too high (65 crystals), and static ones under 20 were 4% off (85, mostly measured at room temperature)."}, "notes": ["The indices and the reflectance, at normal incidence, hold well below the gap and above the vibrations, and the polarisability is by Clausius and Mossotti's relation. A single permittivity is a mean over directions, and the single index and the reflectance follow from the mean electronic permittivity. The principal indices are listed lowest first, and the birefringence is their spread.", "Tensors have x along a and y in the plane of a and b, and a Born tensor is that of the atom at its site's listed position, with a row for each direction of the field. An element's sites are numbered in the structure's order.", "The listed frequencies are harmonic, at Γ and transverse, with each degenerate set given once. Stability away from Γ wasn't calculated.", "The static permittivity is for a cell that keeps its shape, so it leaves out any part from a piezoelectric strain.", "The remaining notes are on the crystal's structure and ground state.", "The gap in r²SCAN is typically 20 to 30% too narrow, by our tests."], "values": {"static_permittivity": 8.37, "electronic_permittivity": 4.34, "ionic_permittivity": 4.03, "refractive_index": 2.08, "principal_refractive_indices": [2.068, 2.069, 2.111], "birefringence": 0.042, "reflectance_below_the_gap": 0.123, "electronic_polarisability_Å3_per_formula_unit": 21.2, "static_permittivity_tensor": [[9.24, 0, 0], [0, 7.93, 0], [0, 0, 7.93]], "electronic_permittivity_tensor": [[4.45, 0, 0], [0, 4.28, 0], [0, 0, 4.28]], "born_charges_e": [{"site": "Ga", "mean": 2.57, "tensor": [[2.65, 0, 0.02], [0, 2.52, 0], [0.01, 0, 2.53]]}, {"site": "Al1", "mean": 2.6, "tensor": [[2.74, 0, 0.04], [0, 2.54, 0], [-0.09, 0, 2.51]]}, {"site": "Al2", "mean": 2.61, "tensor": [[2.7, 0, -0.04], [0, 2.63, 0], [-0.03, 0, 2.48]]}, {"site": "Al3", "mean": 2.57, "tensor": [[2.67, 0, 0.11], [0, 2.53, 0], [-0.01, 0, 2.52]]}, {"site": "Al4", "mean": 2.58, "tensor": [[2.63, -0.05, 0.01], [-0.04, 2.52, 0.07], [0.01, 0.07, 2.59]]}, {"site": "Al5", "mean": 2.59, "tensor": [[2.72, 0.06, -0.08], [0.08, 2.52, -0.01], [0.05, -0.01, 2.54]]}, {"site": "N1", "mean": -2.55, "tensor": [[-2.64, 0, 0.01], [0, -2.51, 0], [0.02, 0, -2.51]]}, {"site": "N2", "mean": -2.58, "tensor": [[-2.71, 0, -0.03], [0, -2.51, 0], [-0.01, 0, -2.51]]}, {"site": "N3", "mean": -2.59, "tensor": [[-2.77, 0, 0.01], [0, -2.51, 0], [-0.02, 0, -2.49]]}, {"site": "N4", "mean": -2.6, "tensor": [[-2.65, 0, 0.02], [0, -2.5, 0], [0.05, 0, -2.63]]}, {"site": "N5", "mean": -2.58, "tensor": [[-2.68, 0.01, -0.01], [0.04, -2.53, 0.01], [0, 0.01, -2.54]]}, {"site": "N6", "mean": -2.61, "tensor": [[-2.68, -0.04, 0], [-0.04, -2.61, -0.06], [-0.02, -0.06, -2.54]]}], "infrared_active_frequencies_cm-1": [192, 204, 213, 238, 265, 269, 282, 283, 295, 304, 306, 306, 339, 393, 471, 511, 514, 530, 562, 570, 575, 611, 622, 630, 641, 657, 658, 661, 662, 665, 668, 672, 673, 676, 678, 684, 685, 685, 726, 734, 735, 736, 736, 740, 755], "permittivity_that_each_adds": [0.01, 0.01, 0.01, 0.0, 0.0, 0.0, 0.0, 0.0, 0.0, 0.0, 0.0, 0.0, 0.0, 0.01, 0.02, 0.03, 0.04, 0.04, 0.02, 0.01, 0.0, 1.15, 0.23, 0.12, 0.19, 0.07, 0.01, 0.29, 0.23, 0.08, 0.04, 0.36, 0.31, 0.31, 0.33, 0.01, 0.08, 0.0, 0.0, 0.0, 0.0, 0.01, 0.0, 0.0, 0.0], "other_optical_frequencies_cm-1": [], "highest_polar_longitudinal_frequency_cm-1": 904}, "structure": {"cell": {"a": 10.018, "b": 6.231, "c": 7.364, "beta": 132.88}, "sites": [["Ga", "2a", 0, 0, 0], ["Al", "2a", 0.0854, 0, 0.6667], ["Al", "2a", 0.5012, 0, 0.0005], ["Al", "2a", 0.5827, 0, 0.666], ["Al", "4b", 0.2511, 0.2502, 0.5007], ["Al", "4b", 0.3348, 0.2494, 0.1681], ["N", "2a", 0.3109, 0, 0.0007], ["N", "2a", 0.3929, 0, 0.6667], ["N", "2a", 0.8053, 0, 1], ["N", "2a", 0.8928, 0, 0.6602], ["N", "4b", 0.0613, 0.2506, 0.5007], ["N", "4b", 0.1471, 0.2547, 0.1709]], "relaxed_in": "r²SCAN", "starting_structure": "an ordered model of a disordered alloy, made by putting other elements into a structure from the Materials Project or the Crystallography Open Database and relaxing it with the learned potential PET-OMat"}, "ground_state": {"method": "r²SCAN", "program": "dft", "energy_above_hull_meV_per_atom": 3, "magnetic_order": "none"}, "notes_on_the_results": {"notes": ["Of the 4.03 that the ions add to the mean permittivity, 1.15 comes from the vibration at 611 cm⁻¹ (kinetic energy 67% N and 32% Al), 0.36 from that at 672 cm⁻¹ (71% N and 29% Al) and 0.33 from that at 678 cm⁻¹ (71% N and 29% Al). The polar vibrations' mean frequency, weighted by what each adds and taken over inverse squares, is 642 cm⁻¹. That leaves out those under 514 cm⁻¹, which together add only 0.10.", "The lowest optical vibration's kinetic energy is 54% Ga, 29% Al and 17% N, and the highest one's 93% N."]}, "run_times": {"this_property": ["r²SCAN DFPT Γ-point phonons, permittivity and Born charges with their ground state (16 atoms, 63 k-points, 63-point k-mesh for the density and further k-points of its own for the field's response): 81 s on 4 vCPUs (Intel Xeon 6975P-C)."]}}